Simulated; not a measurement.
{"formula": "RuInSn2", "space_group": "Cmcm", "property": "electric field gradients and quadrupole couplings", "method": {"name": "r²SCAN", "program": "dft", "known_error": "In our tests on 74 crystals, 83 quadrupole couplings of various elements lay typically 10% from the measured ones, and within 25% four times in five, though small ones can be far off."}, "notes": ["The gradients are for atoms at rest. Vzz is the tensor's principal value of largest size. A coupling is the size of eQVzz/h, for the isotope's tabulated quadrupole moment Q (Stone, IAEA, INDC(NDS)-0833, 2021).", "Spin–orbit coupling is left out, which can move the gradients at and beside In and Sn. In our tests it moved some heavy elements' by next to nothing, and Bi's in Bi₂Se₃ by over half.", "The remaining notes are on the crystal's structure and ground state.", "r²SCAN puts grey tin, the reference for Sn, about 0.1 eV per atom too far below white tin, the metal (against the real difference in Mehl et al., arXiv:2010.07168). So a metal's formation energy can be about 0.1 eV too high for each Sn atom, as our fit to measured intermetallics also finds, with a wide scatter. That changes its energy above the hull only where elemental Sn is a competing phase."], "caution": "Some of these results are doubtful; see the notes after them.", "structure": {"cell": {"a": 4.039, "b": 9.761, "c": 8.522}, "sites": [["Ru", "4c", 0, 0.2194, 0.25], ["In", "4c", 0, 0.934, 0.25], ["Sn", "8f", 0, 0.3566, 0.5473]], "relaxed_in": "r²SCAN", "starting_structure": "a calculated one from the Alexandria database"}, "values": {"sites": {"Ru": {"Vzz_1e21_V_per_m2": -3.08, "asymmetry": 0.46, "isotope": "101Ru", "quadrupole_coupling_size_MHz": 34.3, "highest_NQR_line_MHz": 9.9}, "In": {"Vzz_1e21_V_per_m2": 21.3, "asymmetry": 0.91, "Vzz_axis": "along c", "isotope": "115In", "quadrupole_coupling_size_MHz": 397, "highest_NQR_line_MHz": 61.5}, "Sn": {"Vzz_1e21_V_per_m2": 8.9, "asymmetry": 0.4}}}, "ground_state": {"method": "r²SCAN", "program": "dft", "energy_above_hull_meV_per_atom": 74, "magnetic_order": "none"}, "notes_on_the_results": {"notes": ["By Löwdin's projections, In's p orbital along the axis of Vzz holds 0.42 electrons, and the two across it 0.67 each on average. These counts move charge from anions to cations, so they compare only between sites with like neighbours, and to about 0.03 electron. In our tests such counts followed large changes of a gradient, but not always those of about 10%.", "At Ru and Sn, a coarser mesh of k-points may change the gradient by up to a quarter, or by 0.04 × 10²¹ V/m² where it is small.", "Where the asymmetry is near 1, Vzz's sign and axis say little."]}, "run_times": {"this_property": ["r²SCAN single point with electric field gradients, 2 runs (8 atoms): 13 s (1,152 k-points) and 16 s (2,520 k-points) on 16 vCPUs (AMD EPYC).", "r²SCAN single point (8 atoms, 576 k-points): 32 s on 4 vCPUs (AMD EPYC).", "Together these used 9.9 vCPU-minutes."]}}